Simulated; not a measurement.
{"formula": "Ta2Ni3Pt4", "space_group": "C2/m", "property": "Bader charges", "method": {"name": "r²SCAN, with Bader's analysis of the density", "program": "our DFT code", "known_error": "In our tests on over 100 crystals, our DFT code's and VASP's mean charges of an element differed by 0.01 e in the median, and by about 0.3 e at most, in perchlorates, where our DFT code's match a calculation with all the electrons."}, "notes": ["Sites are numbered by element in the order of the structure's list, and are given only where an element's atoms differ by 0.05 e or more.", "A Bader charge is not an oxidation state: in a salt it's usually smaller, and in an alloy it also counts how the atoms share the space.", "Our own script averages the atoms' charges, and gives any maximum of the density on a bond between two like atoms of a non-metal or metalloid to those atoms.", "Electrons between the atoms, as in an electride, count as an atom's unless the density has a maximum there.", "The values leave out spin–orbit coupling."], "values": {"mean_charges_e": {"Ta": 1.67, "Ni": -0.04, "Pt": -0.81}, "charges_of_unlike_sites_e": {"Ni1": 0.03, "Ni2": -0.08}, "mean_basin_volumes_Å3": {"Ta": 12.0, "Ni": 11.1, "Pt": 17.3}}, "structure": {"cell": {"a": 8.695, "b": 3.841, "c": 8.045, "beta": 109.58}, "sites": [["Ta", "4i", 0.3258, 0, 0.7666], ["Ni", "2a", 0, 0, 0], ["Ni", "4i", 0.3349, 0, 0.449], ["Pt", "4i", 0.0122, 0, 0.3371], ["Pt", "4i", 0.3368, 0, 0.1115]], "relaxed_in": "r²SCAN", "starting_structure": "a calculated one from the Alexandria database"}, "ground_state": {"method": "r²SCAN", "program": "our DFT code", "energy_above_hull_meV_per_atom": 52, "magnetic_order": "none"}, "run_times": {"this_property": ["Our DFT code, r²SCAN single point with Bader charges (9 atoms, 675 k-points): 22 s on 16 vCPUs (AMD EPYC)."]}}